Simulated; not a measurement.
{"defect": "a vacancy of Ti", "place": "4.3 Å inside the electrode from interface 1", "stack": "amorphous HfO₂ between TiN(001) electrodes with 5.2 more O per nm²", "series": ["A vacancy of Ti, in a stack of amorphous HfO₂ between TiN(001) electrodes with 5.2 more O per nm², by its depth"], "model": "The clean cell has 301 atoms and an area of 116 Å², with sides of 10.8 and 10.8 Å. It repeats the electrode and the oxide with no vacuum, so it's a shorted capacitor with two interfaces, whose outer planes of metal are 20.0 Å apart. The electrode is 5 atomic planes of rock-salt TiN(001). It has r²SCAN's lattice. The oxide has 6 O atoms beyond its formula for each interface. So thin a glass lies partly in layers along the electrodes. In r²SCAN this glass's bands lie about 0.3 eV higher in its middle than near its faces, which a charged defect feels, and which the given edges average out. The learned potential PET-MAD melted the oxide and cooled it over 19 ps to its bulk's density, with springs that kept the electrode whole and the layers from mixing. r²SCAN took the lowest of 3 such stacks, tried 14 local disturbances on it (none of the last round lowered it by over 0.06 eV), and relaxed its atoms and period. It is one model, and a real interface has many structures. A barrier comes from a straight line through the oxide's inner potentials, extended towards the metal, though in a glass they can bend. ", "method": "Plane-wave PAW DFT, with waves that fade out about a cutoff of 510 eV and end at 561, a shifted 2×2×1 k-mesh and 0.2 eV of Gaussian smearing, extrapolated to none. The meta-GGA r²SCAN relaxed all the atoms. The screened hybrid HSE06, the meta-GGA LAK and the GGA PBEsol are single points on its structures. Each functional's last run had a search for lower electronic states, and a free spin unless a note says otherwise. A hybrid gives the oxide the widest gap of these, and is the least suited to the metal. The learned potential PET-MAD relaxed 19 starts at this site. r²SCAN relaxed 1 of the resulting forms. Before r²SCAN's lowest form was chosen, another learned potential relaxed 64 distortions of the best so far, which gave no new form to try. The lattice is the clean stack's. Every formation energy includes r²SCAN's step to a 4×4×1 mesh, which is −0.14 eV. The oxide's band edges are its bulk's in the same functional, lined up by the potential at its inner atoms. A glass's lie in the tails of its bands. The cell is neutral, so any charge on the defect comes from the electrodes, whose Fermi level sets it. Every value is for this cell's 8.6 × 10¹³ defects per cm², with no correction to a lone defect. Inside the oxide that density favours smaller charges, lowers a positive defect's levels and raises a negative one's. No value has vibrations or temperature.", "known_errors": "Against 10 measured barriers for electrons, in stacks with stoichiometric interfaces, HSE06 was 1.34 eV off on average (42% of their size), mostly too low. That failed our check, as it did no better between like cases than predicting no change. Against 8 measured barriers for electrons, in stacks with oxidised interfaces, HSE06 was 0.80 eV off on average (25% of their size), mostly too low. That failed our check, as it did no better between like cases than predicting no change. A defect's shift of the barrier had the measured sign in 9 of 9 cases in HSE06, as a median over sites, though 7 of those medians were under 0.1 eV. No formation energy or size of a shift was checked. Where this model's barriers differ from a real gate's, a defect inside the oxide can take another charge there, and its energy differs by about its charge times that. In r²SCAN, doubling the cell's area (at one k-point) lowered the formation energies of charged defects inside the oxide by 0.07 to 0.21 eV in HfO₂ (four cases, averaging 3.5% of their mean size) and by 0.4 to 0.5 eV in SiO₂ (three, 23%). It moved two in amorphous Al₂O₃ by −0.1 and +0.7 eV, the second of which had rebuilt the small cell's glass, and two at an interface by up to 0.06 eV. A harder search, from other random starts, agreed within 0.02 eV in 22 of 23 sampled cases, and lowered one O vacancy in a glass by 1.4 eV (23%). Both used only PET-MAD. Further starts from another learned potential lowered 5 of 50 cases by over 0.1 eV, by a median of 0.4 eV (19%) and up to 4.8, and the method says whether this case had those. No search annealed, so a lower form can still be missed, above all in a glass.", "conventions": "A formation energy exchanges atoms with hcp Ti. A solid element has its r²SCAN structure and no spin, and a hybrid's energy for a metal is a doubtful zero. Edges and peaks count from the Fermi level, and the near atoms' places from the defect, with z rising through the oxide from interface 1 to 2. The barrier runs from the Fermi level to the oxide's conduction edge. The bands' shift fades towards a far electrode because the two are shorted. The barrier's shift follows that of the bands back to the nearer interface, and a positive one raises the electrode's effective work function.", "the_site_in_the_clean_stack_in_r²SCAN": [{"atom": "Ti76", "bonds_angstrom": ["N 2.11", "N 2.11", "N 2.12", "N 2.13", "N 2.15", "N 2.16"], "bader_charge": 1.81}], "formation_energy_eV": {"HSE06": 3.04, "LAK": 2.5, "r²SCAN": 3.22, "PBEsol": 3.77}, "shift_of_that_barrier_eV": {"HSE06": 0.05, "LAK": 0.06, "r²SCAN": 0.06, "PBEsol": 0.06}, "agreement_of_the_functionals": {"formation_energy": "the same sign in all, with a spread of 1.27 eV, or 41% of its mean size", "shift_of_the_barrier": "the same sign in all, with a spread of 0.01 eV"}, "relaxed_structure": {"r²SCAN": {"bonds_angstrom": {"N69": {"Ti77": 2.07, "Ti101": 2.08}, "N75": {"Ti104": 2.07, "Ti77": 2.07, "Ti67": 2.08}, "N68": {"Ti58": 2.07, "Ti100": 2.08, "Ti71": 2.1}, "N56": {"Ti36": 2.05, "Ti58": 2.08, "Ti67": 2.08, "Ti66": 2.1}, "N46": {"Ti52": 2.04, "Ti36": 2.07, "Ti48": 2.07, "Ti49": 2.07, "Ti24": 2.19}, "N98": {"Ti104": 2.04, "Ti100": 2.05, "Ti101": 2.07, "Ti128": 2.21}}, "distances_across_the_vacancy_angstrom": {"N69–N68": {"now": 3.07, "clean": 2.99}, "N69–N75": {"now": 3.08, "clean": 2.99}, "N68–N56": {"now": 3.08, "clean": 2.99}, "N75–N56": {"now": 3.1, "clean": 3.0}, "N56–N46": {"now": 3.1, "clean": 3.0}, "N68–N46": {"now": 3.1, "clean": 3.0}}, "largest_move_of_a_host_atom_angstrom": {"within 5 Å": 0.09, "beyond": 0.04}, "near_atoms_angstrom": {"N69": [-0.42, 2.13, 0.02], "N68": [2.13, 0.42, 0.02], "N75": [-2.14, -0.43, -0.02], "N56": [0.44, -0.01], "N46": [0.03, -0.01, -2.22], "N98": [-0.01, 0.0, 2.25], "Ti88": [0.42, -2.01, 2.04], "Ti104": [-2.01, -0.39, 2.05], "Ti52": [-1.96, -0.41], "Ti49": [-0.36, 2.02], "Ti72": [1.62, 2.42, 0.04], "Ti100": [1.99, 0.43], "Ti77": [-2.43, 1.62, -0.03], "Ti36": [0.45, -2.03], "Ti58": [2.45, -1.62, 0.03], "Ti67": [-1.62, -2.45, 0.0], "Ti48": [0.4, -2.07], "Ti101": [-0.43, 2.02, 2.1], "Ti73": [-0.82, 4.18, 0.02], "Ti71": [4.19, 0.83, 0.04], "Ti78": [-4.19, -0.83, -0.02], "Ti66": [0.84, -4.22, 0.0], "Ti24": [0.07, 0.0, -4.41], "Ti128": [-0.08, -0.03, 4.46]}}}, "electrons": {"HSE06": {"bader_charges": {"N69": -1.75, "N75": -1.75, "N68": -1.75, "N56": -1.75, "N46": -1.72, "N98": -1.72}, "their_changes_from_the_clean_stack": {"N69": 0.15, "N75": 0.15, "N68": 0.15, "N56": 0.15, "N46": 0.12, "N98": 0.12}, "spin_on_the_near_atoms_muB": 0.0, "shift_of_the_oxide's_bands_eV_by_distance_from_that_interface": {"4 Å": 0.04, "7 Å": 0.05, "10 Å": 0.05, "13 Å": 0.05, "16 Å": 0.05}}, "LAK": {"bader_charges": {"N69": -1.76, "N75": -1.77, "N68": -1.76, "N56": -1.77, "N46": -1.73, "N98": -1.73}, "their_changes_from_the_clean_stack": {"N69": 0.15, "N75": 0.15, "N68": 0.15, "N56": 0.15, "N46": 0.12, "N98": 0.12}, "spin_on_the_near_atoms_muB": 0.0, "shift_of_the_oxide's_bands_eV_by_distance_from_that_interface": {"4 Å": 0.05, "7 Å": 0.05, "10 Å": 0.05, "13 Å": 0.05, "16 Å": 0.05}}, "r²SCAN": {"bader_charges": {"N69": -1.7, "N75": -1.71, "N68": -1.7, "N56": -1.71, "N46": -1.67, "N98": -1.67}, "their_changes_from_the_clean_stack": {"N69": 0.14, "N75": 0.15, "N68": 0.15, "N56": 0.15, "N46": 0.12, "N98": 0.12}, "spin_on_the_near_atoms_muB": 0.0, "shift_of_the_oxide's_bands_eV_by_distance_from_that_interface": {"4 Å": 0.05, "7 Å": 0.05, "10 Å": 0.05, "13 Å": 0.05, "16 Å": 0.05}}, "PBEsol": {"bader_charges": {"N69": -1.6, "N75": -1.61, "N68": -1.6, "N56": -1.61, "N46": -1.58, "N98": -1.58}, "their_changes_from_the_clean_stack": {"N69": 0.14, "N75": 0.14, "N68": 0.14, "N56": 0.14, "N46": 0.12, "N98": 0.12}, "spin_on_the_near_atoms_muB": 0.0, "shift_of_the_oxide's_bands_eV_by_distance_from_that_interface": {"4 Å": 0.05, "7 Å": 0.05, "10 Å": 0.05, "13 Å": 0.05, "16 Å": 0.05}}}, "run_times": ["search of the defect's forms with the learned potential PET-MAD (300 atoms): 174 s on 16 vCPUs (AMD EPYC).", "relaxation with r²SCAN, 2 runs (300 to 301 atoms): 154 to 858 s each on 16 vCPUs (AMD EPYC, Intel Xeon Platinum 8488C).", "single point with r²SCAN, 4 runs (300 to 301 atoms): 286 to 2,307 s each on 32 vCPUs (AMD EPYC, AMD EPYC 9755, Intel Xeon).", "relaxations with a learned potential, and not DFT (300 atoms): 9 s on one shared H100.", "single point with HSE06 (301 atoms): 254 s on one H200.", "run in the DFT code that needed a larger machine (300 atoms): 3,647 s on 60 vCPUs (Intel Xeon).", "single point with HSE06 (300 atoms): 273 s on one H100.", "single point with LAK, 2 runs (300 to 301 atoms): 704 to 1,009 s each on 32 vCPUs (AMD EPYC).", "single point with PBEsol, 2 runs (300 to 301 atoms): 631 to 1,642 s each on 32 vCPUs (AMD EPYC, Intel Xeon)."]}